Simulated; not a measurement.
{"fragment": "SiCl3OH", "formula": "SiHOCl3", "face": "tetragonal MoSi₂(112)", "about": "Part of a network of reactions for the thermal atomic layer deposition of MoSi2 on itself. The slab was cut from the crystal at rev-vdW-DF2's lattice (a = 3.215, c = 7.867 Å), and is 8.3 Å thick, with its lowest 57% of atoms held and Si outermost. In rev-vdW-DF2 it had the lowest surface energy of 19 endings of 9 low-index faces that aren't polar, each in its smallest cell, at chemical potentials midway between those of the film's equilibria with its two neighbouring solids. In rev-vdW-DF2's tests of this slab with Cl, CO and an adatom, a finer k-mesh than the energies' moved an energy of adsorption by up to 0.02 eV (1.8%), a wider cell (where the site was the same) by 0.03 eV (2.3%), and more held layers by 0.09 eV (7.4%), where the percentages are of those energies' mean size. Its outer atoms shift off their symmetric places, in patterns that lie within 0.02 eV a cell of one another. The film is taken to be this form of the crystal, though it may grow in another, or be amorphous.", "method": "Plane-wave PAW DFT. rev-vdW-DF2 made the structures and vibrations, from starts that learned potentials proposed, and r²SCAN+rVV10, optB88-vdW and RPBE are single points on those structures. optB88-vdW is close kin to rev-vdW-DF2, so their agreement shows little, and RPBE has no dispersion, so it binds large fragments too weakly. A star marks what is adsorbed. Each fragment is alone in its cell on a clean face, where a film that grows is crowded and rough. Energies are electronic, with no zero-point energy unless they say so. The slab is Mo24Si60, with its lowest 48 atoms held, in a cell of 1.24 nm² by 27.5 Å, with a dipole correction. Its k-mesh is 2×2 shifted for structures and 3×3 for energies, which are extrapolated from a Gaussian smearing of 0.2 eV. Each energy had a search for lower electronic states. rev-vdW-DF2's also tested for a magnet, and the other methods have spin only where it found one. Free molecules and solids were relaxed in rev-vdW-DF2 too, in cells and meshes of their own, and each method has one cutoff for them and the slab. Atoms count as bonded within 1.22 times the sum of their covalent radii plus 0.1 Å, and hollows of different stacking aren't told apart. Wavenumbers are with the slab held still, so by the reduced mass the stretch of a bond to one of its atoms is too low, by up to about half where that atom is much the lighter.", "search": "The learned potential PET-MAD relaxed 112 starts, which were made by bringing the free molecule down onto the face, so a form that lies behind a barrier isn't among them. It then tried 96 changes to the lowest. Another learned potential relaxed 144 more starts. DFT relaxed 5 of the proposed structures.", "known_errors": ["Against 9 binding energies of H, O and small molecules on Ru, Rh and Ir, derived from measurements, the mean absolute error was 0.33 eV (29% of the mean size) in rev-vdW-DF2, 0.49 (43%) in r²SCAN+rVV10, 0.33 (29%) in optB88-vdW and 0.29 (25%) in RPBE. In rev-vdW-DF2, all of them were too strong. RPBE's error is mostly that of NH₃ and two alkanes, which it binds too weakly or not at all. In rev-vdW-DF2, 7 differences between them of over 0.2 eV (0.61 on average) were 25% off, and 100% had the right sign. So rev-vdW-DF2 missed our pass mark (0.2 eV and 25%, with differences under 50% off and 85% right in sign). Trends between faces are barely tested. No measured case had a halogen, a precursor or a large ligand, or was on Mo or a compound.", "A random 75 early fragments were searched again, about three times as hard and from another seed. In rev-vdW-DF2 that found a state over 0.1 eV lower (3% of a mean formation energy) in 6 of them, by at most 0.8 eV. The larger ones among them had had about 50 to 65 starts on PET-MAD, where later ones have 112."], "adsorption_energy_eV": {"reaction": "SiCl3OH(g) → SiCl3OH*", "rev-vdW-DF2": -0.55, "r²SCAN+rVV10": -0.59, "optB88-vdW": -0.64, "RPBE": 0.11, "range": "0.75 eV, 159% of their mean size (0.09 eV without RPBE)", "signs": "differ, but only by RPBE's"}, "formation_energy_eV": {"reaction": "H2O(g) + SiH4(g) + 3 HCl(g) → SiCl3OH* + 4 H2(g)", "rev-vdW-DF2": -3.83, "r²SCAN+rVV10": -4.08, "optB88-vdW": -4.04, "RPBE": -2.72, "range": "1.36 eV, 37% of their mean size (0.25 eV without RPBE)", "signs": "agree"}, "desorption": {"about": "Whole, by detailed balance with an ideal gas, assuming that every collision sticks with no barrier, on 15 sites a nm². It may react sooner. The adsorbate's atoms vibrate harmonically on a rigid slab, with imaginary modes and those under 50 cm⁻¹ raised to that, which understates the entropy of what is loosely bound.", "°C": [200, 300, 400], "rev-vdW-DF2_zero_point_change_on_adsorbing_eV": 0.01, "free_energy_of_adsorption_at_10_Pa_eV": {"rev-vdW-DF2": [0.73, 0.99, 1.24], "r²SCAN+rVV10": [0.69, 0.95, 1.2], "optB88-vdW": [0.64, 0.9, 1.15]}, "log10_rate_constant_per_s": {"rev-vdW-DF2": [11.6, 12.5, 13.0], "r²SCAN+rVV10": [11.2, 12.1, 12.7], "optB88-vdW": [10.7, 11.7, 12.4], "range": [0.9, 0.8, 0.6]}, "unbound_at_this_structure_or_too_weakly_bound_for_a_rate_in": ["RPBE"]}, "in_rev-vdW-DF2": {"bonded": "no bond to the slab", "bonds_to_the_slab_Å": "none, and the nearest contact is 2.94 Å", "own_bonds_Å": {"O1–H2": 0.99, "O1–Si3": 1.62, "Si3–Cl4": 2.05, "Si3–Cl5": 2.03, "Si3–Cl6": 2.06}, "bader_charge_e": -0.08, "bader_charges_e": {"O1": -1.4, "H2": 0.56, "Si3": 2.97, "Cl4": -0.75, "Cl5": -0.72, "Cl6": -0.73}, "work_function_eV": {"clean": 4.58, "with_it": 4.84}, "largest_move_of_a_slab_atom_Å": 0.09, "wavenumbers_cm-1": "13 15 21 38 40 55 154 161 222 262 265 410 431 552 591 831 940 3402", "poses_and_their_eV_above_it_on_the_structures_mesh": [["no bond to the slab", 0.0], ["no bond to the slab", 0.03]], "structure_Å": "O1 0.00 0.00 2.71; H2 -0.09 -0.05 1.73; Si3 0.15 -1.41 3.50; Cl4 1.77 -2.48 2.86; Cl5 0.33 -0.98 5.47; Cl6 -1.50 -2.61 3.21"}, "run_times": ["a search for a fragment's poses with the learned potential PET-MAD (90 atoms): 631 s on 16 vCPUs (AMD EPYC).", "relaxations with a learned potential, and not DFT (90 atoms): 25 s on one shared H100.", "rev-vdW-DF2 relaxation of a slab, 6 runs (84 to 90 atoms): 23 to 278 s each on 16 vCPUs (AMD EPYC).", "rev-vdW-DF2 single point on a slab, with a search for lower electronic states, 3 runs (84 to 90 atoms): 18 to 291 s each on 16 vCPUs (AMD EPYC).", "r²SCAN+rVV10 single point on a slab, with a search for lower electronic states, 2 runs (84 to 90 atoms): 103 to 123 s each on 16 vCPUs (AMD EPYC).", "optB88-vdW single point on a slab, with a search for lower electronic states, 2 runs (84 to 90 atoms): 34 to 56 s each on 16 vCPUs (AMD EPYC).", "RPBE single point on a slab, with a search for lower electronic states, 2 runs (84 to 90 atoms): 23 to 48 s each on 16 vCPUs (AMD EPYC).", "rev-vdW-DF2 force constants of an adsorbate by finite differences in the DFT code (90 atoms): 568 s on 16 vCPUs (AMD EPYC)."]}